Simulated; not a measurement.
{"formula": "Sc8PSe4S3", "space_group": "R-3m", "property": "electric field gradients and quadrupole couplings", "method": {"name": "r²SCAN", "program": "dft", "known_error": "In our tests on 74 crystals, 83 quadrupole couplings of various elements lay typically 10% from the measured ones, and within 25% four times in five, though small ones can be far off."}, "notes": ["The gradients are for atoms at rest. Vzz is the tensor's principal value of largest size. A coupling is the size of eQVzz/h, for the isotope's tabulated quadrupole moment Q (Stone, IAEA, INDC(NDS)-0833, 2021). A site's number counts its element's sites in the structure's order."], "caution": "Some of these results are doubtful; see the notes after them.", "structure": {"cell": {"a": 7.534, "c": 18.726}, "sites": [["Sc", "6c", 0, 0, 0.2594], ["Sc", "18h", 0.1644, 0.8356, 0.074], ["P", "3a", 0, 0, 0], ["Se", "3b", 0, 0, 0.5], ["Se", "9d", 0.5, 0, 0.5], ["S", "9e", 0.5, 0, 0]], "relaxed_in": "r²SCAN", "starting_structure": "a calculated one from the Alexandria database"}, "values": {"sites": {"Sc1": {"Vzz_1e21_V_per_m2": 0.06, "asymmetry": 0.0, "Vzz_axis": "along c", "isotope": "45Sc", "quadrupole_coupling_size_MHz": 0.321, "highest_NQR_line_MHz": 0.069}, "Sc2": {"Vzz_1e21_V_per_m2": -1.4, "asymmetry": 0.07, "Vzz_axis": "along its bonds to P and Se", "isotope": "45Sc", "quadrupole_coupling_size_MHz": 7.44, "highest_NQR_line_MHz": 1.59}, "P": {"Vzz_1e21_V_per_m2": -0.17, "asymmetry": 0.0}, "Se1": {"Vzz_1e21_V_per_m2": 2.77, "asymmetry": 0.0}, "Se2": {"Vzz_1e21_V_per_m2": 2.42, "asymmetry": 0.07}, "S": {"Vzz_1e21_V_per_m2": 0.52, "asymmetry": 0.78, "isotope": "33S", "quadrupole_coupling_size_MHz": 0.877, "highest_NQR_line_MHz": 0.481}}}, "ground_state": {"method": "r²SCAN", "program": "dft", "energy_above_hull_meV_per_atom": 27, "magnetic_order": "none"}, "notes_on_the_results": {"notes": ["At Sc1, a coarser mesh of k-points changes the gradient by 12%.", "At P, Se1, Se2 and S, a coarser mesh of k-points may change the gradient by up to a quarter, or by 0.04 × 10²¹ V/m² where it is small."]}, "run_times": {"this_property": ["r²SCAN single point with electric field gradients, 2 runs (16 atoms): 9 s (7×7×7 k-mesh) and 17 s (9×9×9 k-mesh) on 16 vCPUs (AMD EPYC)."]}}